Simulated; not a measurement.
{"material": "amorphous SiO₂/largely crystalline HfO₂ with an oxide layer of 75% Lu and 25% Ge", "family": "dipole layers between amorphous silica and largely crystalline hafnia", "design": {"dopant": "Ge", "codopant": "Lu", "share": 75}, "added_cations_1e14_per_cm2": {"Ge": 1.81, "Lu": 5.44}, "method": "Learned potentials made this structure. NEP89 quenched the two films, and PET-MAD relaxed them, and then, with every mass set to 25 u, melted the middle of the stack at 5000 K, held it at 3200 K for 4.5 ps, cooled it to 1400 K in 9 ps and then to 100 K, and relaxed it. r²SCAN at 500 eV (PAW, Γ point, dipole correction) then relaxed it for up to 12 steps, towards 0.12 eV/Å. Atoms tagged 0 stayed where the potentials put them, and those tagged 2 moved as one body. The undoped stacks' and crystalline oxides' values were calculated beforehand in the DFT code, with the same PAW files. A threshold shift is the vacuum step of a blank, which is the same stack with a layer of HfO₂, less this stack's.", "check_against_measurements": "This method missed its check: for six elements, differences between mean shifts were 0.32 V off, where 0.25 was allowed and predicting no change gives 0.44. That supports a large change's direction, and not its size. The other quantities are unchecked. No measured shift was compared for Ge. No measured shift was compared for Lu.", "limits": "There is no silicon channel, gate metal or fixed charge, and the layer was put at the interface by hand. The potentials have no explicit long-range electrostatics. PET-MAD's energies favour large dipoles more than r²SCAN's do, so it probably exaggerates differences between layers. The slab's free faces can set its gap. The melt's height is fixed by an assumed volume for each oxide, which the added thickness mostly repeats.", "note": "This is one small glass. Its step scatters from glass to glass by 0.6 to 1.2 V, depending on the layer, so only the mean of many is a prediction. A state's shares are as the DFT code divides it among the atoms, and another division would give other shares.", "zero_of_the_shifts": "The blank only adds HfO₂ to HfO₂, which should shift nothing, yet its vacuum step lies 0.26 ± 0.05 V from that of the stack with no layer, for an unknown cause. So the zero of these shifts is unsure by about that much, and those from the blank were mostly more negative than the measured ones. This layer's mean shift is negative from the blank and positive from the stack with no layer, so the calculation doesn't show which way it moves a threshold.", "threshold_shift_of_all_cells_V": {"mean": -0.256, "standard_error": 0.082, "cells": 127, "mean_from_the_stack_with_no_layer": 0.015}, "r2SCAN": {"vacuum_step_hafnia_less_silica_eV": -1.074, "slab_gap_eV": 4.122, "highest_filled_state_shares": {"O": 0.85, "Si": 0.0, "Hf": 0.01, "Lu": 0.13, "Ge": 0.0}, "lowest_empty_state_shares": {"O": 0.54, "Si": 0.02, "Hf": 0.29, "Lu": 0.07, "Ge": 0.08}, "threshold_shift_V": -0.571, "largest_force_left_eV_per_angstrom": 0.109, "dopants": {"Ge": {"effective_coordination_number": 4.36, "oxygen_bond_angstrom": 1.802, "share_of_its_oxygens_on_Si": 0.11, "share_of_its_oxygens_on_Hf": 0.67}, "Lu": {"effective_coordination_number": 4.82, "oxygen_bond_angstrom": 2.191, "share_of_its_oxygens_on_Si": 0.33, "share_of_its_oxygens_on_Hf": 0.67}}, "Si_O_Si_bridges": 44, "oxygens_on_one_Si": 8, "O_O_bonds": 0}, "structure_from_the_learned_potentials": {"cell_angstrom": [10.5, 10.5, 29.0], "elements": "O O O O O O Si Si Si O O O Si O Si Si Si Si O O O O O Si O O O Si O O Si O O O Si O O O Si O O Si O O O O O Si Si O Si O O O O O Si O O Si O Si O Si Si Si O O Si O O O O Hf Hf O Hf Hf O O Hf O O O Hf O O O O O O O Hf O Hf O O O O O Hf Hf O O O Hf Hf Hf O Hf O Hf O O O Hf O Hf O O O O O Hf O O O O O Hf O O Hf O Hf O O O Hf O O Hf Hf O O O O Lu O Ge O Lu Lu O O O Lu O Ge Lu O O O Lu O", "tags": "110011000000110100011000011101011011011011000001000010111000010101010111122221121222212121222121212221222112111121121212212111122212111111112212111111111111111111111", "positions_angstrom": [[0.282, 5.362, 12.045], [3.443, 4.804, 10.412], [2.245, 6.961, 5.961], [9.739, 0.756, 5.175], [1.764, 0.444, 10.981], [7.616, 10.317, 9.669], [4.377, 3.445, 6.743], [8.325, 4.834, 6.523], [2.793, 5.748, 6.89], [3.972, 4.904, 6.111], [1.731, 2.239, 8.813], [9.006, 8.667, 5.503], [5.687, 9.994, 12.155], [5.252, 8.482, 12.366], [6.05, 4.673, 8.751], [8.132, 0.455, 11.07], [5.438, 9.182, 6.579], [8.047, 7.608, 6.3], [8.058, 1.578, 6.946], [3.475, 2.259, 10.773], [3.606, 7.285, 10.842], [2.16, 9.079, 7.712], [0.265, 2.458, 6.751], [9.608, 6.411, 8.534], [4.755, 3.789, 8.303], [7.208, 3.875, 9.536], [6.012, 4.15, 14.351], [0.547, 9.933, 11.256], [3.973, 8.956, 5.904], [8.087, 4.615, 11.844], [6.451, 1.424, 6.823], [7.798, 2.011, 11.256], [3.611, 3.882, 12.902], [10.213, 9.863, 7.382], [9.272, 5.795, 11.646], [0.947, 2.846, 11.4], [1.187, 9.284, 5.304], [5.544, 6.01, 9.489], [4.618, 4.748, 13.885], [9.506, 5.06, 7.636], [9.253, 6.218, 10.095], [4.04, 3.625, 11.363], [5.422, 9.258, 8.222], [1.712, 4.614, 7.362], [3.032, 2.526, 6.629], [6.487, 8.022, 6.173], [5.645, 2.652, 6.111], [3.921, 6.181, 9.695], [9.346, 2.083, 6.085], [3.34, 6.514, 8.202], [2.411, 8.58, 6.176], [6.914, 4.845, 7.37], [10.355, 0.45, 14.526], [8.411, 7.38, 7.909], [0.336, 9.246, 9.84], [9.646, 0.246, 11.531], [1.899, 1.996, 10.446], [0.404, 7.352, 8.305], [8.251, 6.157, 5.586], [1.647, 2.975, 7.384], [6.047, 0.08, 6.02], [4.168, 7.296, 12.388], [5.942, 1.275, 8.356], [7.201, 3.479, 11.074], [10.173, 9.781, 5.761], [6.025, 10.409, 9.218], [8.738, 3.546, 5.602], [5.258, 10.48, 10.661], [0.667, 8.96, 8.326], [7.446, 9.474, 15.043], [8.904, 6.771, 12.898], [5.189, 0.317, 13.466], [3.65, 5.247, 15.09], [1.917, 4.507, 22.293], [8.914, 4.501, 22.299], [0.165, 0.365, 22.001], [0.17, 7.09, 23.394], [8.965, 5.377, 17.855], [3.649, 9.305, 18.166], [7.168, 5.616, 22.014], [7.039, 8.185, 19.693], [7.168, 0.367, 22.008], [5.419, 5.946, 23.825], [0.149, 3.087, 21.81], [3.666, 1.837, 23.394], [9.01, 4.57, 20.029], [1.915, 0.697, 23.811], [10.099, 7.098, 17.965], [5.414, 3.135, 23.778], [1.868, 9.576, 20.192], [1.925, 8.39, 23.757], [3.684, 8.339, 21.806], [0.161, 1.838, 23.393], [7.393, 6.619, 18.467], [3.675, 7.092, 23.393], [2.164, 8.897, 15.653], [8.921, 8.388, 23.771], [5.163, 6.83, 19.664], [1.921, 5.95, 23.817], [1.908, 3.137, 23.76], [5.42, 9.752, 22.29], [0.305, 8.225, 19.623], [8.917, 0.692, 23.819], [3.669, 0.367, 21.999], [5.425, 8.388, 23.769], [7.463, 2.902, 19.691], [3.551, 7.284, 15.622], [5.42, 4.501, 22.302], [3.766, 4.231, 17.989], [3.471, 3.134, 19.672], [3.93, 1.335, 18.868], [5.406, 0.089, 18.239], [5.411, 0.692, 23.817], [5.111, 6.58, 16.848], [1.919, 4.309, 20.228], [7.164, 1.838, 23.401], [5.332, 0.651, 16.291], [8.916, 9.751, 22.292], [1.931, 6.604, 16.669], [8.923, 5.945, 23.823], [3.674, 3.088, 21.813], [1.834, 2.708, 14.599], [3.672, 5.614, 22.009], [2.163, 0.328, 18.458], [8.888, 8.931, 20.078], [7.198, 4.096, 18.047], [0.117, 4.137, 17.747], [8.907, 3.135, 23.777], [7.162, 3.085, 21.816], [1.918, 9.756, 22.286], [5.43, 9.446, 20.16], [0.166, 5.613, 22.008], [3.57, 8.06, 19.762], [10.185, 7.976, 15.196], [5.514, 5.281, 18.368], [1.809, 1.445, 16.922], [9.185, 1.97, 19.576], [9.308, 3.35, 13.923], [0.604, 3.578, 13.303], [5.396, 4.04, 20.11], [0.164, 8.338, 21.808], [7.172, 7.092, 23.4], [0.177, 3.244, 19.631], [7.174, 8.336, 21.811], [7.339, 10.096, 12.233], [0.87, 5.148, 14.617], [6.798, 9.105, 17.914], [1.753, 0.621, 15.063], [1.914, 7.046, 19.672], [0.775, 8.002, 16.615], [5.652, 3.528, 11.476], [9.247, 9.481, 13.855], [1.92, 4.198, 16.251], [0.581, 8.897, 12.475], [5.106, 8.54, 15.26], [5.037, 6.023, 12.887], [7.971, 4.85, 14.202], [0.736, 9.304, 17.884], [5.814, 10.137, 15.005], [6.941, 7.647, 16.389], [8.23, 5.872, 16.042], [2.98, 7.404, 13.49], [1.66, 1.875, 19.639], [0.768, 6.946, 13.535], [6.577, 1.334, 19.1]]}, "structure_after_r2SCAN": {"cell_angstrom": [10.5, 10.5, 29.0], "elements": "O O O O O O Si Si Si O O O Si O Si Si Si Si O O O O O Si O O O Si O O Si O O O Si O O O Si O O Si O O O O O Si Si O Si O O O O O Si O O Si O Si O Si Si Si O O Si O O O O Hf Hf O Hf Hf O O Hf O O O Hf O O O O O O O Hf O Hf O O O O O Hf Hf O O O Hf Hf Hf O Hf O Hf O O O Hf O Hf O O O O O Hf O O O O O Hf O O Hf O Hf O O O Hf O O Hf Hf O O O O Lu O Ge O Lu Lu O O O Lu O Ge Lu O O O Lu O", "tags": "110011000000110100011000011101011011011011000001000010111000010101010111122221121222212121222121212221222112111121121212212111122212111111112212111111111111111111111", "positions_angstrom": [[0.24, 5.458, 12.044], [3.422, 4.868, 10.422], [2.245, 6.961, 5.961], [9.739, 0.756, 5.175], [1.743, 0.507, 10.996], [7.611, 10.325, 9.635], [4.377, 3.445, 6.743], [8.325, 4.834, 6.523], [2.793, 5.748, 6.89], [3.972, 4.904, 6.111], [1.731, 2.239, 8.813], [9.006, 8.667, 5.503], [5.674, 10.105, 12.141], [5.163, 8.632, 12.404], [6.05, 4.673, 8.751], [8.095, 0.499, 11.027], [5.438, 9.182, 6.579], [8.047, 7.608, 6.3], [8.058, 1.578, 6.946], [3.439, 2.335, 10.827], [3.619, 7.373, 10.797], [2.16, 9.079, 7.712], [0.265, 2.458, 6.751], [9.608, 6.411, 8.534], [4.755, 3.789, 8.303], [7.198, 3.872, 9.541], [5.933, 4.334, 14.394], [0.509, 10.011, 11.235], [3.973, 8.956, 5.904], [8.052, 4.657, 11.842], [6.451, 1.424, 6.823], [7.702, 2.03, 11.276], [3.576, 4.014, 12.925], [10.213, 9.863, 7.382], [9.218, 5.843, 11.643], [0.907, 2.919, 11.398], [1.187, 9.284, 5.304], [5.548, 6.019, 9.48], [4.54, 4.919, 13.908], [9.506, 5.06, 7.636], [9.216, 6.243, 10.086], [4.009, 3.707, 11.401], [5.422, 9.258, 8.222], [1.712, 4.614, 7.362], [3.032, 2.526, 6.629], [6.487, 8.022, 6.173], [5.645, 2.652, 6.111], [3.93, 6.222, 9.695], [9.346, 2.083, 6.085], [3.34, 6.514, 8.202], [2.411, 8.58, 6.176], [6.914, 4.845, 7.37], [10.323, 0.731, 14.394], [8.411, 7.38, 7.909], [0.362, 9.264, 9.84], [9.629, 0.373, 11.418], [1.875, 2.061, 10.465], [0.404, 7.352, 8.305], [8.251, 6.157, 5.586], [1.647, 2.975, 7.384], [6.047, 0.08, 6.02], [4.093, 7.436, 12.366], [5.942, 1.275, 8.356], [7.157, 3.519, 11.089], [10.173, 9.781, 5.761], [6.018, 10.414, 9.207], [8.738, 3.546, 5.602], [5.253, 10.542, 10.636], [0.667, 8.96, 8.326], [7.371, 9.774, 15.051], [8.827, 6.826, 12.884], [5.219, 0.545, 13.38], [3.559, 5.467, 15.082], [1.762, 4.923, 22.271], [8.76, 4.917, 22.277], [0.011, 0.781, 21.98], [0.016, 7.506, 23.373], [8.836, 5.733, 17.85], [3.501, 9.716, 18.15], [7.014, 6.032, 21.992], [6.891, 8.59, 19.662], [7.014, 0.783, 21.986], [5.265, 6.363, 23.804], [-0.005, 3.503, 21.788], [3.512, 2.253, 23.372], [8.875, 4.966, 20.01], [1.761, 1.113, 23.79], [9.989, 7.457, 17.942], [5.259, 3.551, 23.757], [1.694, 9.988, 20.166], [1.771, 8.806, 23.736], [3.53, 8.755, 21.784], [0.007, 2.255, 23.372], [7.288, 7.009, 18.466], [3.521, 7.508, 23.372], [2.094, 9.169, 15.627], [8.766, 8.804, 23.75], [5.017, 7.24, 19.616], [1.767, 6.366, 23.796], [1.754, 3.553, 23.738], [5.266, 10.168, 22.268], [0.163, 8.624, 19.587], [8.762, 1.108, 23.797], [3.515, 0.783, 21.978], [5.271, 8.805, 23.747], [7.315, 3.28, 19.682], [3.468, 7.536, 15.57], [5.265, 4.917, 22.28], [3.633, 4.606, 17.982], [3.323, 3.528, 19.665], [3.77, 1.75, 18.789], [5.25, 0.478, 18.197], [5.257, 1.108, 23.795], [5.014, 6.896, 16.805], [1.771, 4.709, 20.201], [7.01, 2.254, 23.379], [5.185, 0.964, 16.217], [8.762, 10.167, 22.27], [1.824, 6.879, 16.595], [8.769, 6.361, 23.801], [3.52, 3.504, 21.791], [1.816, 2.911, 14.566], [3.518, 6.03, 21.987], [2.012, 0.735, 18.469], [8.741, 9.323, 20.038], [7.061, 4.481, 18.045], [-0.026, 4.487, 17.734], [8.753, 3.551, 23.755], [7.008, 3.501, 21.794], [1.764, 10.172, 22.264], [5.277, 9.86, 20.131], [0.012, 6.029, 21.986], [3.433, 8.474, 19.747], [10.099, 8.239, 15.181], [5.378, 5.653, 18.363], [1.613, 1.841, 16.923], [9.031, 2.359, 19.573], [9.222, 3.503, 13.944], [0.514, 3.698, 13.304], [5.246, 4.45, 20.104], [0.01, 8.754, 21.787], [7.018, 7.508, 23.379], [0.033, 3.628, 19.62], [7.02, 8.752, 21.789], [7.338, 10.114, 12.197], [0.735, 5.277, 14.628], [6.621, 9.474, 17.879], [1.676, 0.873, 15.107], [1.78, 7.465, 19.648], [0.699, 8.303, 16.596], [5.619, 3.621, 11.496], [9.186, 9.721, 13.856], [1.818, 4.4, 16.254], [0.455, 9.008, 12.475], [5.0, 8.833, 15.212], [4.96, 6.176, 12.895], [7.899, 5.026, 14.232], [0.637, 9.658, 17.822], [5.729, 10.423, 14.974], [6.847, 7.981, 16.382], [8.11, 6.179, 16.022], [2.878, 7.578, 13.439], [1.523, 2.269, 19.657], [0.648, 7.075, 13.565], [6.391, 1.744, 19.081]]}, "run_times": ["melt and quench of 2 cells with the learned potential PET-MAD, 64 runs (165 atoms): 2,014 to 6,081 s each on 4 vCPUs (AMD EPYC, Intel Xeon).", "r²SCAN relaxation, 128 runs (165 atoms): 111 to 1,196 s each on 16 vCPUs (AMD EPYC, Intel Xeon).", "HSE06 single point, 4 runs (165 atoms): 721 to 975 s each on 16 vCPUs (AMD EPYC, Intel Xeon)."]}